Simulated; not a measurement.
{"formula": "MgZrCu3", "space_group": "Cmcm", "property": "Bader charges", "method": {"name": "r²SCAN, with Bader's analysis of the density", "program": "our DFT code", "known_error": "In our tests on over 100 crystals, our DFT code's and VASP's mean charges of an element differed by 0.01 e in the median, and by about 0.3 e at most, in perchlorates, where our DFT code's match a calculation with all the electrons."}, "notes": ["Sites are numbered by element in the order of the structure's list, and are given only where an element's atoms differ by 0.05 e or more.", "A Bader charge is not an oxidation state: in a salt it's usually smaller, and in an alloy it also counts how the atoms share the space.", "Our own script averages the atoms' charges, and gives any maximum of the density on a bond between two like atoms of a non-metal or metalloid to those atoms.", "Electrons between the atoms, as in an electride, count as an atom's unless the density has a maximum there."], "structure": {"cell": {"a": 2.88, "b": 25.021, "c": 4.266}, "sites": [["Mg", "4c", 0, 0.2133, 0.25], ["Zr", "4c", 0, 0.9262, 0.25], ["Cu", "4c", 0, 0.3256, 0.25], ["Cu", "4c", 0, 0.5247, 0.25], ["Cu", "4c", 0, 0.6233, 0.25]], "relaxed_in": "r²SCAN", "starting_structure": "a calculated one from the Alexandria database"}, "values": {"mean_charges_e": {"Mg": 1.48, "Zr": 1.35, "Cu": -0.94}, "charges_of_unlike_sites_e": {"Cu1": -1.36, "Cu2": -0.67, "Cu3": -0.8}, "mean_basin_volumes_Å3": {"Mg": 6.6, "Zr": 14.5, "Cu": 18.6}}, "ground_state": {"method": "r²SCAN", "program": "our DFT code", "energy_above_hull_meV_per_atom": 83, "magnetic_order": "none"}, "run_times": {"this_property": ["Our DFT code, r²SCAN single point with Bader charges (10 atoms, 800 k-points): 29 s on 16 vCPUs (Intel Xeon)."]}}